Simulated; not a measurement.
{"formula": "BiScF6", "space_group": "R-3", "property": "phonon spectrum", "method": {"name": "harmonic phonons by finite displacements in r²SCAN", "program": "The DFT code for the forces and phonopy 4.13 for the interpolation, with our own scripts for the force constants and sums", "known_error": "In our tests of r²SCAN on insulators without moments, the highest optical frequency at Γ, without any longitudinal shift, was typically 1.3% from the measured one (91 crystals) and the entropy at 298 K 1.2% (62), with nine in ten within about 6 and 4%, but one soft polar mode was 30% too low."}, "notes": ["The force constants are from frozen waves at 8 distinct wavevectors, on a superlattice that is at least 16 Å across. One further wave was calculated apart, and the interpolation doesn't use it.", "The LO–TO splitting is from Born charges and ε∞ found by perturbation theory with r²SCAN.", "The optical frequencies at Γ are without the shift of the longitudinal modes.", "The sums over the modes are given whether or not the crystal survives to each temperature, and leave out anharmonicity and thermal expansion.", "An instability between the calculated wavevectors could be missed, as could a weak one to a uniform strain.", "The Debye temperature is that of a Debye spectrum with the same mean frequency, and can lie far from the usual one, which rests on the sound waves.", "Wavevectors q are in the reciprocal axes of the conventional cell.", "The vibrations are calculated without spin–orbit coupling, which can shift them with such heavy atoms.", "The remaining notes are on the crystal's structure and ground state.", "Without spin–orbit coupling, the gap in r²SCAN of a compound of Pb, Bi or Po can be far wider than the real one, as it is in PbTe and Bi₂Te₃.", "With spin–orbit coupling a gap in r²SCAN is usually too narrow, so it needn't be nearer the real one than the gap without."], "caution": "Some of these results are doubtful; see the notes after them.", "values": {"has_imaginary_modes": null, "highest_frequency_cm-1": 606, "optical_frequencies_at_gamma_cm-1": [80, 80, 98, 100, 100, 138, 138, 155, 161, 212, 237, 237, 257, 262, 262, 382, 382, 389, 428, 428, 576], "highest_longitudinal_frequency_at_gamma_cm-1": 591, "frequencies_at_zone_boundary_cm-1": {"q = (0, 1/2, 1)": [12, 20, 24, 75, 88, 96, 100, 105, 118, 132, 149, 149, 187, 211, 242, 277, 281, 307, 390, 392, 406, 428, 525, 558], "q = (1/2, 0, 1/2)": [16, 37, 49, 79, 102, 104, 109, 125, 142, 154, 174, 187, 187, 217, 235, 284, 297, 323, 340, 342, 451, 453, 540, 594], "q = (0, 0, 3/2)": [35, 35, 39, 92, 92, 113, 116, 116, 144, 154, 154, 178, 219, 219, 227, 293, 293, 313, 340, 340, 450, 450, 547, 606]}, "dispersion_cm-1": {"(ζ, 0, 0)": {"ζ = 0": [0, 0, 0, 80, 80, 98, 100, 103, 139, 155, 161, 164, 212, 237, 237, 257, 262, 287, 382, 389, 428, 428, 576, 576], "ζ = 3/8*": [27, 38, 47, 74, 89, 105, 108, 120, 135, 142, 172, 177, 194, 220, 232, 281, 287, 309, 357, 367, 431, 441, 546, 583], "ζ = 3/4": [22, 30, 44, 85, 92, 99, 105, 125, 132, 142, 162, 174, 203, 222, 226, 279, 299, 310, 340, 392, 409, 451, 551, 584], "ζ = 9/8*": [33, 36, 44, 83, 93, 98, 111, 114, 142, 147, 153, 178, 214, 220, 228, 282, 292, 303, 357, 365, 431, 442, 552, 594], "ζ = 3/2": [12, 20, 24, 75, 88, 96, 100, 105, 118, 132, 149, 149, 187, 211, 242, 277, 281, 307, 390, 392, 406, 428, 525, 558]}, "(ζ, ζ, 0)": {"ζ = 0": [0, 0, 0, 80, 80, 98, 100, 103, 139, 155, 161, 164, 212, 237, 237, 257, 262, 287, 382, 389, 428, 428, 576, 576], "ζ = 1/6*": [29, 34, 37, 75, 81, 98, 114, 115, 136, 140, 164, 180, 200, 226, 232, 269, 285, 301, 356, 387, 420, 441, 549, 585], "ζ = 1/4": [28, 34, 53, 77, 83, 98, 109, 119, 139, 142, 171, 176, 192, 219, 227, 280, 297, 315, 341, 391, 410, 452, 548, 579], "ζ = 1/3*": [18, 30, 58, 78, 85, 94, 101, 113, 138, 144, 163, 168, 188, 215, 225, 282, 298, 320, 354, 393, 402, 451, 545, 568], "ζ = 1/2": [12, 20, 24, 75, 88, 96, 100, 105, 118, 132, 149, 149, 187, 211, 242, 277, 281, 307, 390, 392, 406, 428, 525, 558]}, "(0, 0, ζ)": {"ζ = 0": [0, 0, 0, 80, 80, 100, 100, 101, 139, 139, 161, 191, 212, 237, 237, 262, 262, 281, 382, 382, 428, 428, 576, 591], "ζ = 3/8*": [19, 19, 29, 81, 81, 98, 102, 102, 140, 140, 158, 195, 211, 234, 234, 267, 267, 288, 379, 379, 431, 431, 568, 595], "ζ = 3/4*": [30, 30, 45, 85, 85, 97, 108, 108, 145, 145, 153, 191, 217, 228, 228, 276, 276, 301, 366, 366, 438, 438, 555, 601], "ζ = 9/8*": [34, 34, 43, 90, 90, 107, 113, 113, 148, 151, 151, 182, 222, 222, 225, 287, 287, 311, 349, 349, 447, 447, 548, 605], "ζ = 3/2": [35, 35, 39, 92, 92, 113, 116, 116, 144, 154, 154, 178, 219, 219, 227, 293, 293, 313, 340, 340, 450, 450, 547, 606]}}, "density_of_states": {"bin_width_cm-1": 40, "percent_of_modes": [8, 7, 17, 12, 9, 9, 2, 10, 2, 7, 5, 3, 0, 5, 4, 0]}, "mean_frequency_cm-1": 227, "mean_frequency_by_element_cm-1": {"Bi": 103, "Sc": 308, "F": 234}, "debye_temperature_of_the_mean_frequency_K": 435, "widest_gap_cm-1": 71, "branch_groups": [{"branches": 3, "range_cm-1": [0, 58], "kinetic_energy_percent": {"F": 50, "Bi": 44}}, {"branches": 12, "range_cm-1": [71, 242], "kinetic_energy_percent": {"F": 84, "Bi": 12}}, {"branches": 3, "range_cm-1": [257, 323], "kinetic_energy_percent": {"F": 64, "Sc": 29}}, {"branches": 4, "range_cm-1": [340, 454], "kinetic_energy_percent": {"F": 70, "Sc": 30}}, {"branches": 2, "range_cm-1": [525, 606], "kinetic_energy_percent": {"F": 88, "Sc": 11}}], "zero_point_energy_meV_per_atom": 42.2, "vibrational_free_energy_meV_per_atom": {"50 K": 41, "100 K": 37, "200 K": 18, "298 K": -11, "600 K": -138, "1000 K": -365}, "vibrational_entropy_J_per_K_mol_atoms": {"50 K": 5.3, "100 K": 12.2, "200 K": 23.5, "298 K": 31.8, "600 K": 48.1, "1000 K": 60.5}, "isochoric_heat_capacity_J_per_K_mol_atoms": {"50 K": 7.1, "100 K": 13.1, "200 K": 19.4, "298 K": 21.9, "600 K": 24.1, "1000 K": 24.6}, "isochoric_specific_heat_at_298_K_J_per_g_K": 0.477, "mean_on_site_force_constant_N_per_m": {"Bi": 224, "Sc": 306, "F": 88}, "rms_displacement_along_one_axis_at_298_K_Å": null, "rms_displacement_along_one_axis_at_0_K_Å": null, "rms_displacement_by_axis_at_298_K_Å": null}, "structure": {"cell": {"a": 5.719, "c": 14.936}, "sites": [["Bi", "3a", 0, 0, 0], ["Sc", "3b", 0, 0, 0.5], ["F", "18f", 0.0215, 0.4123, 0.2451]], "relaxed_in": "r²SCAN", "starting_structure": "a calculated one from the Alexandria database"}, "ground_state": {"method": "r²SCAN", "program": "dft", "energy_above_hull_meV_per_atom": 60, "magnetic_order": "none"}, "notes_on_the_results": {"notes": ["No mode is imaginary at the wavevectors that were calculated. Between them the interpolation dips to 16i cm⁻¹ in a few modes, which is probably its own error. Calculated directly at q = (1/8, 0, 1/2), where it gave 10i, the lowest mode is 16 cm⁻¹. At its other dips, calculated directly, the lowest mode is 19 cm⁻¹ at q = (1/4, 1/4, 9/8).", "The mode of 12 cm⁻¹ at q = (0, 1/2, 1) is within the calculation's noise of zero, and so might be imaginary.", "The zone's boundary is listed only where a wave doubles the cell. The softest mode there has 44% of its kinetic energy on Bi, 39% on F and 17% on Sc. F moves furthest.", "The displacements are unsettled and may be far off, and the sums at 50 to 200 K are less sure than the rest, since they rest on the longest waves, which the interpolation makes too soft.", "The dispersion's lines are in the reciprocal axes of the conventional cell, and run from Γ up to the wave that doubles the primitive cell. A point with * is interpolated, which is least sure for the lowest branches, and can make a real mode imaginary. At ζ = 0 the longitudinal modes have their shift for that direction. Here the interpolation may well make the lowest modes too soft."]}, "run_times": {"this_property": ["r²SCAN single point, 45 runs: from 6 s (8 atoms, 4×4×4 k-mesh) to 27 s (16 atoms, 32 k-points) on 4 vCPUs, summing to 11 min.", "r²SCAN single point, 72 runs: from 7 s (32 atoms, 16 k-points) to 66 s (64 atoms, 12 k-points) on 16 vCPUs, summing to 21 min.", "r²SCAN DFPT permittivity and Born charges with their ground state (8 atoms, 4×4×4 k-mesh, further k-points of its own for the field's response): 16 s on 4 vCPUs (Intel Xeon).", "phonopy, phonon spectrum and thermal properties from given force constants (8 atoms): 3 s on 4 vCPUs (AMD EPYC).", "phonopy, phonon density of states from given force constants (8 atoms): 3 s on 4 vCPUs (AMD EPYC).", "phonopy, phonon dispersion from given force constants (8 atoms): 2 s on 4 vCPUs (AMD EPYC).", "Together these used 6.4 vCPU-hours."]}}